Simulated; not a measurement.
{"formula": "VNiRhGa", "space_group": "F-43m", "property": "magnetic ground state among collinear orders", "method": {"name": "r²SCAN", "program": "dft", "known_error": "On metals of V to Ni other than oxides and halides in our tests, it told rightly whether a magnet has a net moment or is an antiferromagnet in 82 of 96, made strong magnets' net moments 14% too large on average, and gave moments to 13 of 22 that have no magnetic order. Its competing phases and elements may have used any of our builds. Put on one zero, their energies agreed within 0.13 meV per atom in nine of ten, but about one magnetic run in fifty ended in another state."}, "notes": ["The moments are spins alone, and a site's is that within a sphere whose radius is about 0.4 of its atom's shortest bond.", "The polarisation is averaged over about 0.1 eV.", "Moments that are too large can reverse the polarisation's sign, as they do in iron.", "In our tests r²SCAN made most magnetic metals' net moments too large, a few by over half. A weak moment can be several times too large, and even a large one may not be real."], "caution": "Some of these results are doubtful; see the notes after them.", "structure": {"cell": {"a": 5.918}, "sites": [["V", "4a", 0, 0, 0], ["Ni", "4c", 0.25, 0.25, 0.25], ["Rh", "4d", 0.75, 0.75, 0.75], ["Ga", "4b", 0.5, 0.5, 0.5]], "relaxed_in": "r²SCAN", "starting_structure": "a calculated one from the Open Quantum Materials Database"}, "values": {"magnetic_order": "ferromagnetic", "kind_of_order_is_decided_in_this_method": false, "net_moment_μB_per_formula_unit": 2.35, "magnetisation_T": 0.53, "site_moments_μB": {"V": 1.39, "Ni": 0.71, "Rh": 0.13}, "spin_polarisation_at_fermi_level_percent": 24, "list_of_orders": [{"order": "parallel spins", "energy_meV_per_magnetic_atom": 0}, {"order": "spins opposed in 1/4 of the Ni–V pairs at 2.56 Å, half of the V–V pairs at 4.18 Å and none of the Ni–Ni pairs at 4.18 Å", "energy_meV_per_magnetic_atom": 24}, {"order": "spins opposed in 1/4 of the Ni–V pairs at 2.56 Å, half of the V–V pairs at 4.18 Å and half of the Ni–Ni pairs at 4.18 Å (0.5 μB on Ni)", "energy_meV_per_magnetic_atom": 44}]}, "ground_state": {"method": "r²SCAN", "program": "dft", "energy_above_hull_meV_per_atom": 59}, "notes_on_the_results": {"notes": ["By their coarse meshes of k-points, the list's energies can be several meV off.", "The magnetic order is undecided, since the lowest states are too close to rank with confidence. One of them has a net moment of 1.8 μB per formula unit, and the values are for another.", "No state is clearly lower than this one, of those found from ten collinear starts. The list's distances and energies, per V or Ni atom, are from rougher runs with fewer k-points, on the structure relaxed from parallel spins. With the two compared states relaxed and with the full k-points, the best other state of short period (spins opposed in 1/4 of the Ni–V pairs at 2.56 Å, half of V–V at 4.18 Å and half of Ni–Ni at 4.18 Å) lies 49 meV per V or Ni atom higher. An order that turns over less often, as with two layers up and two down, or unevenly, as with one spin in four, lies closer to parallel spins, at +24 meV per V or Ni atom in the rougher runs, but isn't counted as the best other state. At least one more order whose period is longer than the shortest in its direction lies closer too, and isn't counted either. The list leaves out further states, from +51 up."]}}